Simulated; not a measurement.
{"material": "amorphous Al₈₀Y₂₀ oxide", "family": "silicate glasses and oxynitrides", "design": {"base": "Al", "second": "Y", "second_percent": 20, "third": null, "third_percent": 0, "fourth": null, "fourth_percent": 0, "nitrogen": 0}, "nominal_atomic_percent": {"Al": 32.0, "O": 60.0, "Y": 8.0}, "method": "One cell of this glass, which learned potentials quenched from the melt and DFT then relaxed. One cell's values scatter about the glass's. Springs kept the hot anions from pairing. So fast a quench leaves more disorder than a real glass has, and the composition may really crystallise or unmix. VASP then calculated the cells in r²SCAN+rVV10 at one k-point, without spin. A cell counts as relaxed if no force is over 0.15 eV/Å. A learned potential proposes how the ions follow a strain or a field, and directions in which it slides are pinned. That can leave one cell's modulus a fifth too high. The moduli are Voigt's averages, an upper bound. Neighbours are counted within 1.32 times the cation's usual distance to its three nearest anions, and their means are over the cations. The mean bond length averages each kind of bond's median. The formation energy is from the elements' crystals and molecules, whose runs had their own cutoff and k-meshes, with no correction. The electrons' responses are plain r²SCAN's. The spectrum is of independent electrons on a finer mesh, with the empty bands raised by HSE06's shift. Tauc's line is fitted where α is 30,000 to 200,000 per cm, and no gap is given where it ends well below the cells' lowest transitions. The index is at 633 nm, from ε∞ in a finite field, with that spectrum's dispersion.", "check_against_measurements": {"summary": "Against measurements on dense films and bulk glasses of oxides and oxynitrides, this method's mean error, and its root-mean-square error in a change, were: density 1% low and 5% (45 cases); Young's modulus 18% low and 21% (29 cases); index 1% high and 3% (34 cases); dielectric constant κ 3% low and 37% (76 cases); Tauc gap 13% low and 23% (31 cases, and 1 with no value). Over amorphous materials of all sorts, they were 1% high and 2% for 50 bond lengths, and 1% high and 13% for 53 coordination numbers. No formation energy or thermal conductivity was compared.", "properties": {"density": {"bar": "met", "least_change_taken_as_resolved": "12%"}, "Young's modulus": {"bar": "missed, with an error in a change of 21% (23% among films), against a bar of 11% and 64% for predicting no change", "least_change_taken_as_resolved": "26%"}, "refractive index": {"bar": "missed, with an error in a change of 4.1% among films, against a bar of 3.5% and 19% for predicting no change", "least_change_taken_as_resolved": "7%"}, "dielectric constant κ": {"bar": "missed, with an error in a change of 37% (45% among films), against a bar of 15% and 90% for predicting no change", "least_change_taken_as_resolved": "57%"}, "Tauc gap": {"bar": "missed, with an error in a change of 23%, against a bar of 9% and 39% for predicting no change", "least_change_taken_as_resolved": "26%"}, "mean bond length": {"bar": "missed, with an error in a change of 2.7% among films, against a bar of 2% and 22% for predicting no change", "least_change_taken_as_resolved": "4%"}, "mean coordination number": {"bar": "missed, with an error in a change of 13% (15% among films), against a bar of 10% and 69% for predicting no change", "least_change_taken_as_resolved": "17%"}}}, "atoms_in_the_cell": {"Al": 32, "O": 60, "Y": 8}, "density_g_per_cm3": 3.439, "youngs_modulus_gpa": 117.922, "mean_coordination": 4.7, "mean_bond_length_angstrom": 1.935, "formation_energy_ev_per_atom": -3.345, "static_dielectric_constant": 9.231, "refractive_index": 1.708, "tauc_gap_ev": 5.906, "bulk_modulus_gpa": 101.244, "shear_modulus_gpa": 45.151, "electronic_dielectric_constant": 2.868, "hse06_gap_between_levels_at_gamma_ev": 5.36, "failures": [], "structure_from_the_learned_potential": {"cubic_cell_side_angstrom": 10.703, "positions_angstrom": {"Al": [[6.868, 1.217, 0.915], [6.69, 6.309, 2.852], [7.397, 0.361, 7.401], [9.021, 3.238, 7.593], [10.073, 6.502, 6.558], [5.545, 8.816, 1.509], [10.551, 10.427, 4.071], [1.247, 1.928, 7.358], [4.072, 0.199, 0.054], [5.554, 2.176, 9.339], [8.373, 8.877, 2.376], [8.075, 4.87, 5.17], [6.479, 4.4, 0.375], [8.956, 8.534, 8.356], [6.133, 3.351, 3.226], [1.159, 4.449, 1.697], [0.017, 9.886, 0.827], [3.763, 9.515, 7.843], [2.361, 9.927, 2.151], [1.046, 7.107, 0.494], [6.531, 9.307, 9.464], [4.149, 7.865, 3.799], [1.908, 6.685, 8.268], [4.643, 5.087, 7.625], [8.56, 7.141, 0.303], [6.055, 6.551, 9.767], [5.365, 10.377, 5.505], [2.473, 0.415, 5.207], [3.632, 4.703, 4.697], [10.41, 5.081, 9.525], [1.706, 0.607, 9.585], [0.951, 9.178, 7.009]], "O": [[9.279, 8.881, 0.866], [7.457, 3.36, 4.382], [9.831, 1.281, 4.399], [5.787, 1.245, 4.892], [7.996, 7.165, 2.058], [2.075, 6.414, 9.995], [0.236, 5.834, 7.987], [5.464, 9.05, 8.02], [10.613, 2.991, 6.927], [5.041, 5.182, 10.425], [9.056, 9.508, 3.823], [0.7, 4.172, 10.668], [5.183, 8.759, 4.856], [1.901, 4.576, 4.375], [0.578, 7.591, 5.945], [3.59, 6.45, 4.585], [3.76, 10.483, 6.299], [10.125, 6.536, 10.532], [2.868, 0.494, 3.51], [2.78, 3.894, 1.44], [5.027, 3.53, 8.368], [0.06, 0.532, 10.395], [1.194, 0.181, 7.801], [5.909, 1.142, 7.968], [6.862, 9.757, 2.248], [5.964, 1.875, 2.282], [7.789, 7.873, 9.528], [1.032, 10.048, 5.344], [7.038, 6.182, 4.575], [3.317, 10.406, 9.273], [5.309, 7.375, 2.539], [4.339, 2.007, 10.61], [5.668, 8.118, 10.597], [8.173, 1.828, 7.006], [1.935, 2.301, 8.952], [9.315, 3.7, 9.272], [4.481, 3.607, 3.637], [6.861, 2.725, 10.518], [1.995, 2.006, 5.752], [7.496, 5.715, 10.554], [8.024, 10.045, 8.623], [8.615, 7.455, 6.952], [0.028, 3.318, 2.396], [8.468, 1.226, 1.589], [0.549, 10.324, 2.473], [6.574, 4.672, 2.137], [9.794, 5.333, 5.177], [2.494, 8.287, 7.609], [2.619, 8.477, 3.245], [10.635, 8.64, 8.346], [6.02, 0.061, 10.497], [2.409, 0.639, 0.753], [1.01, 6.18, 2.01], [1.398, 8.798, 0.706], [4.822, 4.553, 5.987], [2.972, 5.34, 7.903], [4.15, 9.842, 1.502], [7.061, 10.025, 6.02], [7.864, 4.383, 6.837], [5.749, 6.385, 8.022]], "Y": [[6.122, 2.818, 6.4], [3.611, 2.1, 2.2], [1.423, 6.763, 4.107], [6.526, 7.68, 6.341], [0.249, 3.185, 4.696], [2.985, 4.091, 9.946], [7.795, 0.807, 3.83], [9.948, 2.412, 0.471]]}}, "structure_relaxed_by_dft": {"cubic_cell_side_angstrom": 10.696, "positions_angstrom": {"Al": [[6.876, 1.196, 0.92], [6.678, 6.308, 2.849], [7.394, 0.362, 7.399], [9.017, 3.235, 7.59], [10.066, 6.5, 6.557], [5.534, 8.808, 1.5], [10.542, 10.415, 4.065], [1.258, 1.937, 7.357], [4.069, 0.203, 0.057], [5.552, 2.182, 9.337], [8.362, 8.878, 2.369], [8.074, 4.872, 5.167], [6.49, 4.389, 0.374], [8.941, 8.528, 8.358], [6.138, 3.348, 3.223], [1.157, 4.449, 1.71], [0.007, 9.89, 0.818], [3.756, 9.512, 7.839], [2.352, 9.917, 2.141], [1.052, 7.11, 0.495], [6.51, 9.297, 9.456], [4.136, 7.862, 3.797], [1.908, 6.684, 8.26], [4.638, 5.084, 7.618], [8.561, 7.137, 0.305], [6.082, 6.545, 9.751], [5.36, 10.37, 5.508], [2.471, 0.412, 5.203], [3.633, 4.699, 4.686], [10.396, 5.079, 9.524], [1.707, 0.607, 9.582], [0.947, 9.178, 7.002]], "O": [[9.265, 8.88, 0.858], [7.462, 3.362, 4.379], [9.828, 1.276, 4.404], [5.783, 1.243, 4.892], [7.985, 7.164, 2.052], [2.079, 6.418, 9.988], [0.232, 5.836, 7.99], [5.452, 9.044, 8.008], [10.611, 2.991, 6.929], [5.059, 5.177, 10.408], [9.051, 9.491, 3.821], [0.696, 4.182, 10.671], [5.173, 8.756, 4.853], [1.902, 4.568, 4.346], [0.581, 7.589, 5.947], [3.586, 6.445, 4.584], [3.754, 10.472, 6.297], [10.126, 6.54, 10.527], [2.858, 0.491, 3.503], [2.775, 3.887, 1.445], [5.015, 3.525, 8.357], [0.058, 0.533, 10.376], [1.206, 0.186, 7.792], [5.912, 1.148, 7.969], [6.849, 9.751, 2.234], [5.983, 1.871, 2.283], [7.769, 7.856, 9.524], [1.029, 10.042, 5.34], [7.038, 6.182, 4.57], [3.315, 10.399, 9.271], [5.299, 7.374, 2.538], [4.343, 2.007, 10.61], [5.654, 8.105, 10.587], [8.178, 1.822, 6.996], [1.94, 2.305, 8.953], [9.308, 3.693, 9.27], [4.487, 3.596, 3.638], [6.862, 2.712, 10.515], [2.001, 2.005, 5.748], [7.515, 5.701, 10.552], [8.004, 10.032, 8.624], [8.606, 7.446, 6.956], [0.027, 3.311, 2.4], [8.482, 1.2, 1.585], [0.541, 10.327, 2.464], [6.564, 4.674, 2.137], [9.792, 5.329, 5.179], [2.49, 8.285, 7.609], [2.604, 8.469, 3.24], [10.619, 8.651, 8.339], [6.013, 0.052, 10.494], [2.402, 0.639, 0.748], [1.007, 6.183, 2.008], [1.393, 8.803, 0.703], [4.822, 4.557, 5.978], [2.966, 5.339, 7.887], [4.142, 9.838, 1.501], [7.057, 10.016, 6.02], [7.864, 4.38, 6.834], [5.752, 6.376, 8.011]], "Y": [[6.12, 2.819, 6.397], [3.611, 2.095, 2.203], [1.413, 6.755, 4.104], [6.517, 7.674, 6.334], [0.249, 3.18, 4.692], [2.987, 4.099, 9.948], [7.788, 0.803, 3.846], [9.945, 2.41, 0.472]]}}, "run_times": ["melt and quench on the learned potential PET-MAD-S 1.6, 4 runs (100 atoms): 3,177 to 3,321 s each on 4 vCPUs (Intel Xeon).", "r²SCAN+rVV10 relaxation in VASP, 6 runs (100 atoms): 208 to 643 s each on 16 vCPUs (AMD EPYC, Intel Xeon).", "r²SCAN response to a field in VASP, 4 runs (100 atoms): 685 to 1,475 s each on 16 vCPUs (AMD EPYC, Intel Xeon).", "r²SCAN+rVV10 force constants in VASP, 4 runs (100 atoms): 391 to 611 s each on 16 vCPUs (AMD EPYC, Intel Xeon).", "r²SCAN+rVV10 elastic constants in VASP, 6 runs (100 atoms): 559 to 1,022 s each on 16 vCPUs (AMD EPYC, Intel Xeon).", "HSE06 levels in VASP, 4 runs (100 atoms): 124 to 219 s each on 16 vCPUs (AMD EPYC).", "r²SCAN optical spectrum in VASP, 4 runs (100 atoms): 407 to 568 s each on 16 vCPUs (AMD EPYC, Intel Xeon).", "melt and quench on the learned potential PET-MAD-S 1.6 (with VASP's single points, to correct its pressure), 2 runs (100 atoms): 5,497 to 6,257 s each on 4 vCPUs (AMD EPYC)."]}